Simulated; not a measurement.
{"formula": "BaTb2S4", "space_group": "Pnma", "property": "lattice thermal conductivity", "of": {"temperature_K": 600}, "method": {"name": "the phonons' Boltzmann equation with three-phonon, four-phonon and isotope scattering, and wave-like tunnelling between branches, on forces from r²SCAN+rVV10", "program": "Our DFT code, phono3py 4.13 and FourPhonon 1.3, with our own scripts for the force constants", "known_error": "In our test of r²SCAN near 300 K on 44 crystals that are bonded in three dimensions, it lay typically 13% above single crystals' measured values and 50% above polycrystals', and one in ten was off by a factor of 2."}, "notes": ["The crystal is taken as perfectly ordered, and any mixing of its elements on one kind of site, as in a solid solution, would usually lower the conductivity, and greatly if their masses differ widely.", "The conductivity is a mean over directions, for the perfect lattice as it is at 0 K, whether or not that survives to this temperature.", "The force constants were fitted to the forces in 50 randomly displaced supercells, with Born charges found by perturbation theory in our DFT code with r²SCAN.", "The strongest bonds set the cubic forces' share, which says little of a loosely held atom.", "The carriers' medians are weighted by the heat that each mode carries, and that of the free path needn't be the product of the other two. These medians follow whichever modes still carry the heat, so more scattering can raise them.", "The carriers' speed along a direction is only its part that way, and the figures that name no direction are of the mean.", "Branches are counted from the lowest at each wavevector.", "The phonons' mesh has 195 wavevectors, and a listed mode's share of the heat is that of all its equivalent wavevectors together. The modes nearest Γ also stand for the longer waves that the mesh misses, so their shares, and those of the lowest frequencies, depend on the mesh.", "Tunnelling between branches is in the conductivity, and is left out of the shares of the heat and of the medians.", "The 4f levels of Tb, which scatter phonons and hold heat in a real crystal, are left out.", "An element's sites are numbered in the order in which the structure lists them.", "Wavevectors q are in the reciprocal axes of the conventional cell.", "Our tests of these vibrations against measurement had no crystal with a partly filled 4f shell in the core.", "The remaining notes are on the crystal's structure and ground state.", "Tb is calculated as trivalent, with its 4f electrons held in the core, so their moment and levels are left out. Its PAW file is pslibrary's, regenerated with an added f projector that was set by agreement with VASP.", "The gap in r²SCAN+rVV10 is usually too narrow, but the 4f levels that are left out, above all Pr's and Tb's, can really lie inside a wide gap, and make the real one narrower still."], "values": {"conductivity_W_per_m_K": 1.8, "conductivity_by_axis_W_per_m_K": {"a": 1.3, "b": 2.6, "c": 1.4}, "isotopically_pure_conductivity_W_per_m_K": 1.8, "conductivity_in_100_nm_grains_W_per_m_K": 1.4, "conductivity_by_axis_within_one_100_nm_grain_W_per_m_K": {"a": 0.97, "b": 2.0, "c": 1.1}, "frequency_below_which_heat_is_carried_in_100_nm_grains_cm-1": {"50%": 51, "90%": 109}, "percent_of_heat_by_the_lowest_three_branches_in_100_nm_grains": 41, "lattice_thermal_diffusivity_mm2_per_s": 1.1, "isochoric_heat_capacity_MJ_per_m3_K": 1.59, "heat_carriers": {"median_free_path_nm": 21, "median_speed_km_per_s": 2.3, "median_lifetime_ps": 8.1, "percent_of_heat_capacity_that_carries_half_the_heat": 0.82}, "heat_carriers_along_the_best_direction": {"median_speed_km_per_s": 1.8, "median_lifetime_ps": 5.5, "percent_of_heat_capacity_that_carries_half_the_heat": 0.88}, "heat_carriers_along_the_worst_direction": {"median_speed_km_per_s": 1.6, "median_lifetime_ps": 11, "percent_of_heat_capacity_that_carries_half_the_heat": 0.34}, "frequency_below_which_heat_is_carried_cm-1": {"50%": 43, "90%": 104}, "percent_of_heat_by_frequency_cm-1": {"0 to 40": 46, "40 to 60": 22, "60 to 80": 11, "80 to 100": 10, "100 to 120": 7, "over 120": 5}, "percent_of_heat_by_branch": {"1": 17, "2": 19, "3": 14, "4": 5, "5": 8, "6": 3, "7 to 84": 34}, "modes_that_carry_the_most_heat": [{"branch": 3, "at": "q = (0, 1/13, 0)", "equivalent_wavevectors": 2, "frequency_cm-1": 31, "speed_km_per_s": 4.7, "lifetime_ps": 40, "percent_of_heat": 6.0}, {"branch": 2, "at": "q = (1/5, 1/13, 1/3)", "equivalent_wavevectors": 8, "frequency_cm-1": 28, "speed_km_per_s": 2.4, "lifetime_ps": 24, "percent_of_heat": 3.1}, {"branch": 3, "at": "q = (1/5, 1/13, 0)", "equivalent_wavevectors": 4, "frequency_cm-1": 38, "speed_km_per_s": 4.4, "lifetime_ps": 14, "percent_of_heat": 3.0}, {"branch": 5, "at": "q = (0, 1/13, 1/3)", "equivalent_wavevectors": 4, "frequency_cm-1": 47, "speed_km_per_s": 4.4, "lifetime_ps": 11, "percent_of_heat": 2.8}, {"branch": 2, "at": "q = (0, 1/13, 1/3)", "equivalent_wavevectors": 4, "frequency_cm-1": 25, "speed_km_per_s": 2.3, "lifetime_ps": 37, "percent_of_heat": 2.7}, {"branch": 5, "at": "q = (1/5, 0, 1/3)", "equivalent_wavevectors": 4, "frequency_cm-1": 42, "speed_km_per_s": 3.5, "lifetime_ps": 13, "percent_of_heat": 2.2}, {"branch": 3, "at": "q = (1/5, 0, 0)", "equivalent_wavevectors": 2, "frequency_cm-1": 23, "speed_km_per_s": 4.1, "lifetime_ps": 21, "percent_of_heat": 1.9}, {"branch": 1, "at": "q = (1/5, 1/13, 0)", "equivalent_wavevectors": 4, "frequency_cm-1": 21, "speed_km_per_s": 2.4, "lifetime_ps": 28, "percent_of_heat": 1.8}], "heat_capacity_weighted_anharmonic_linewidth_percent_of_frequency": 3.9, "cubic_forces_at_classical_thermal_displacements_percent_of_harmonic": 25, "four_phonon_percent_of_heat_carrying_phonons_scattering": 8, "tunnelling_percent_of_conductivity": 13}, "structure": {"cell": {"a": 12.22, "b": 4.044, "c": 14.525}, "sites": [["Ba", "4c", 0.2432, 0.25, 0.1614], ["Tb", "4c", 0.0697, 0.25, 0.392], ["Tb", "4c", 0.0781, 0.25, 0.8979], ["S", "4c", 0.0808, 0.25, 0.5781], ["S", "4c", 0.2916, 0.25, 0.8345], ["S", "4c", 0.3737, 0.25, 0.5229], ["S", "4c", 0.4791, 0.25, 0.2827]], "relaxed_in": "r²SCAN+rVV10", "starting_structure": "a calculated one from the Materials Project"}, "ground_state": {"method": "r²SCAN+rVV10", "program": "our DFT code", "energy_above_hull_meV_per_atom": 0, "magnetic_order_without_4f_moments": "none"}, "notes_on_the_results": {"notes": ["The conductivity would be 8% higher without four-phonon scattering, and 1% lower in the relaxation-time approximation.", "Our own correction for the longest sound waves, which phono3py's mesh samples poorly, gives 14% of the conductivity.", "The grains' walls are taken to scatter every phonon. The conductivity in grains includes 0.22 W/(m K) of tunnelling, which was calculated again with the walls' scattering added to the modes' widths. The values by axis within one grain include tunnelling.", "Tunnelling isn't calculated again for the mean values without four-phonon scattering and with one isotope of each element, but is held at 0.22 W/(m K).", "By the fitted force constants, the lowest optical mode at Γ is 42 cm⁻¹, moving the atoms mostly along a, with 62% of its kinetic energy on Tb (41% on Tb1 and 22% on Tb2), 20% on Ba and 17% on S; and the lowest mode of the waves that double the cell, at q = (0, 0, 1/2), is 25 cm⁻¹, moving the atoms mostly along a, with 56% of its kinetic energy on Tb (31% on Tb1 and 25% on Tb2), 24% on Ba and 21% on S. Under 40 cm⁻¹ the fit can be off by tens of cm⁻¹, and can hide a weak instability. A mode can be low because its atoms are heavy, so these shares needn't show which atom is held most loosely.", "A separate calculation of its harmonic spectrum, by frozen waves, found no imaginary mode at its own wavevectors."]}, "run_times": {"this_property": ["Drawing of randomly displaced supercells: 2 s on 4 vCPUs (AMD EPYC).", "Our DFT code, r²SCAN+rVV10 single point, 54 runs: from 17 s (84 atoms, 4 k-points) to 86 s (140 atoms, 2×2×2 k-mesh) on 16 vCPUs (AMD EPYC), summing to 31 min.", "Our DFT code, r²SCAN DFPT permittivity and Born charges with their ground state (28 atoms, 24 k-points, 160-point k-mesh for the field's response in a reduced basis): 13 min on 16 vCPUs (AMD EPYC).", "phono3py and FourPhonon, phonon Boltzmann transport with three-phonon scattering and randomly sampled four-phonon processes, after a fit of force constants to given forces (28 atoms, 195 three-phonon q-points): 5.8 min on 16 vCPUs (AMD EPYC).", "Together these used 13 vCPU-hours."]}}